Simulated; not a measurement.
{"formula": "BaIn4Sn2", "space_group": "P4_2/mnm", "property": "Mössbauer parameters", "of": {"nucleus": "119Sn"}, "method": {"name": "r²SCAN", "program": "dft", "known_error": "In our tests its isomer shifts missed 27 measured ones by 0.12 mm/s on average, and its splittings were typically a quarter off, and too large for tin(II)."}, "notes": ["The parameters are for atoms at rest. Velocities are for the γ ray of 23.87 keV. The splitting has the sign of eQVzz, for the excited level's tabulated quadrupole moment Q of −132 mb (Stone, IAEA, INDC(NDS)-0833, 2021).", "The isomer shift is against CaSnO₃ or SnO₂, from the density at the nucleus by a straight line that is fitted to the measured shifts of 27 sites. How well it ranks similar crystals hasn't been tested.", "Spin–orbit coupling is left out, which can move the gradients at and beside In and Sn. In our tests it moved some heavy elements' by next to nothing, and Bi's in Bi₂Se₃ by over half.", "The remaining notes are on the crystal's structure and ground state.", "r²SCAN puts grey tin, the reference for Sn, about 0.1 eV per atom too far below white tin, the metal (against the real difference in Mehl et al., arXiv:2010.07168). So a metal's formation energy can be about 0.1 eV too high for each Sn atom, as our fit to measured intermetallics also finds, with a wide scatter. That changes its energy above the hull only where elemental Sn is a competing phase."], "structure": {"cell": {"a": 9.265, "c": 4.943}, "sites": [["Ba", "2a", 0, 0, 0], ["In", "8i", 0.1524, 0.5839, 0], ["Sn", "4f", 0.2831, 0.2831, 0]], "relaxed_in": "r²SCAN", "starting_structure": "a calculated one from the Alexandria database"}, "values": {"sites": {"Sn": {"isomer_shift_mm_per_s": 2.34, "quadrupole_splitting_mm_per_s": 1.14, "Vzz_1e21_V_per_m2": -13.7, "asymmetry": 0.02, "Vzz_axis": "at right angles to c"}}}, "ground_state": {"method": "r²SCAN", "program": "dft", "energy_above_hull_meV_per_atom": 85, "magnetic_order": "none"}, "notes_on_the_results": {"notes": ["By Löwdin's projections, Sn's valence shell holds 1.41 s and 2.68 p electrons, of which the p orbital along the axis of Vzz holds 1.03 electrons, and the two across it 0.82 each on average. These counts move charge from anions to cations, so they compare only between sites with like neighbours, and to about 0.03 electron. In our tests such counts followed large changes of a gradient, but not always those of about 10%. In a few test crystals an s electron was worth about +3.6 mm/s of shift, and a p electron −0.4."]}, "run_times": {"this_property": ["r²SCAN single point with electric field gradients (14 atoms, 448 k-points): 19 s on 16 vCPUs (AMD EPYC).", "r²SCAN single point with electric field gradients (14 atoms, 250 k-points): 35 s on 4 vCPUs (Intel Xeon).", "r²SCAN single point (14 atoms, 250 k-points): 62 s on 4 vCPUs (Intel Xeon).", "Together these used 12 vCPU-minutes."]}}